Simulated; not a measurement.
{"formula": "Ag5Au", "space_group": "P-62m", "property": "electric field gradients and quadrupole couplings", "method": {"name": "r²SCAN", "program": "dft", "known_error": "These runs use's own PAW data, which differ from the ground state's."}, "notes": ["The gradients are for atoms at rest. Vzz is the tensor's principal value of largest size. A coupling is the size of eQVzz/h, for the isotope's tabulated quadrupole moment Q (Stone, IAEA, INDC(NDS)-0833, 2021). A site's number counts its element's sites in the structure's order.", "Spin–orbit coupling is left out, which can move the gradients at and beside Au. In our tests it moved some heavy elements' by next to nothing, and Bi's in Bi₂Se₃ by over half."], "caution": "Some of these results are doubtful; see the notes after them.", "structure": {"cell": {"a": 5.016, "c": 4.779}, "sites": [["Ag", "2c", "1/3", "2/3", 0], ["Ag", "3g", 0.3322, 0, 0.5], ["Au", "1a", 0, 0, 0]], "relaxed_in": "r²SCAN", "starting_structure": "a calculated one from the Alexandria database"}, "values": {"sites": {"Ag1": {"Vzz_1e21_V_per_m2": 1.68, "asymmetry": 0.0}, "Ag2": {"Vzz_1e21_V_per_m2": -1.23, "asymmetry": 0.41}, "Au": {"Vzz_1e21_V_per_m2": 0.87, "asymmetry": 0.0, "Vzz_axis": "along c", "isotope": "197Au", "quadrupole_coupling_size_MHz": 11.5, "highest_NQR_line_MHz": 5.73}}}, "ground_state": {"method": "r²SCAN", "program": "dft", "energy_above_hull_meV_per_atom": 7, "magnetic_order": "none"}, "notes_on_the_results": {"notes": ["At Au, a coarser mesh of k-points changes the gradient by 5%.", "By Löwdin's projections in the DFT code, Au's d orbitals hold 9.81 electrons, and dxy + dx²−y² − (dxz + dyz)/2 − dz² is 0.00, with z along the axis of Vzz. These counts move charge from anions to cations, so they compare only between sites with like neighbours, and to about 0.03 electron. A positive imbalance makes Vzz more positive, but uneven p orbitals, which aren't counted, often outweigh it.", "The gradient at Au is less sure than the known error says. Those of linear gold(I) were 11 to 38% too small, and those of square-planar gold(III) up to 1.9 mm/s off, most of all where the measured one is near zero.", "At Ag1 and Ag2, a coarser mesh of k-points may change the gradient by up to a quarter, or by 0.04 × 10²¹ V/m² where it is small."]}, "run_times": {"this_property": ["r²SCAN single point with electric field gradients (6 atoms, 4,352 k-points): 46 s on 4 vCPUs (Intel Xeon).", "r²SCAN single point with electric field gradients on a coarser k-mesh as a check (6 atoms, 13×13×13 k-mesh): 32 s on 4 vCPUs (Intel Xeon).", "r²SCAN single point (6 atoms, 1,100 k-points): 20 s on 4 vCPUs (AMD EPYC).", "Together these used 6.5 vCPU-minutes."]}}